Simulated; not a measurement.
{"material": "amorphous Ga₂O₃", "defect": "Ge in place of Ga", "method": "These results are calculated by density functional theory, in the hybrid HSE06 unless a key names another functional. The film is modelled by 6 periodic cells, with no surface, which were chosen from 8 for a low energy and a wide gap. First the learned potential PET-MAD-S 1.6 quenched them from the melt at about 50 K/ps, with springs to keep hot anions from pairing. r²SCAN then aged each by keeping whichever of over 100 local disturbances lowered it, and r²SCAN+rVV10 relaxed it to zero stress. Plain r²SCAN then relaxed its atoms once more. Each site is a random Ga atom of a cell. The film only relaxes about the defect, and isn't melted or annealed with it, so an impurity that was there during growth may be bonded otherwise. Our plane-wave PAW DFT code relaxed each charge at fixed volume and spin, first in r²SCAN (500 eV) from distorted starts and from the neighbouring charges' structures, and then in HSE06 (450 eV) from the best of those, at the k-point (¼, ¼, ¼), with Γ too for the band edges. Spin–orbit coupling and zero-point motion are left out. Charged cells have Kumagai and Oba's correction, and vertical levels that of Gake et al., both in our own code, with the film's dielectric constants from perturbation theory in r²SCAN, at Γ in one to three of its cells.", "known_error": "In our tests, mostly on vacancies, H and main-group guests in oxides and nitrides, a site's thermodynamic level in HSE06 moved by 0.05 eV in VASP at the same structures (root mean square), by 0.2 in a cell four times as large, and by 0.2 with 60% more starts, which moved a mean of six sites by 0.1. Most hardly moved, and a few by 1 eV or more. Those starts moved HSE06's vertical levels by 0.4 eV, and formation energies in both HSE06 and r²SCAN by 0.2, apart from two sites in Si₃N₄. Where we compared them, HSE06's gaps of such cells lay from about 1.5 eV under measured ones (SiO₂ and AlN) to about 1 over (Nb₂O₅), so whether a level near an edge is in a real film's gap isn't settled.", "check_against_measurements": "In HSE06, eleven vertical levels in amorphous oxides were 0.9 eV from measured absorption, photoemission and detrapping energies (root mean square), which misses our bar of 0.6, though an absorption also has the attraction that these leave out. The error in a change was 1.2 eV, against 2.1 for predicting none. HSE06's thermodynamic levels in two silicate glasses failed against redox potentials in melts: under 80% of pairs were in order, and changes were worse than predicting none. A melt compensates each charge and these cells don't, and the errors follow the defect's charge, by about 1 eV for each unit.", "definitions": "A level is the Fermi level at which two relaxed charges are equal in energy, whatever barrier lies between them. A vertical level keeps the atoms of its first charge, and has no attraction between electron and hole. Each method's edges are its own highest filled and lowest empty levels of the same cell with nothing added. They can be tail states, and they and the film's own traps can lie on the miscoordinated atoms that a fast quench leaves. U is the level at which a charge gains an electron less that at which it loses one. It is given only at sites where every carrier is on or beside the defect, and the spin on the Ge changes in both steps with no bond between anions made or broken, so its mean needn't be the difference of the mean levels. A carrier counts as spread if under about half of it lies in a sphere of 15 atoms' volume. So small a cell can't hold a shallow, hydrogen-like state. A state with no unpaired electron is spin-restricted. Each method has its own state of each charge, which is the lowest that it found, except that one with a spread carrier has to be 0.7 eV lower to count, and one with a carrier trapped elsewhere 0.5 eV. Charges that weren't tried can be lower, as the film itself can trap further carriers. A bond is any contact within 0.45 Å of the covalent radii's sum that no third atom bridges at over 80°. Formation energies have the Fermi level at the method's own valence edge, and exchange atoms with Ge and α-Ga. They leave out what the glass itself gained, where undoing the defect shows a gain. If the Ge held all the change, its formal valence would be the charge plus 3. An atom's spin or share is that in its Voronoi cell.", "charges_tried": ["+1", "0", "−1"], "site": "5 of 6", "place_angstrom": [9.52, 2.74, 8.77], "bonds_of_the_Ga_that_was_there_in_r2scan": "O at 1.83, O at 1.84, O at 1.87, O at 1.89, O at 2.15 Å", "the_host_cells_atoms_by_number_of_bonds_in_r2scan": {"Ga": {"4": 17, "5": 22, "6": 3}, "O": {"2": 1, "3": 54, "4": 8}}, "structure_before_relaxing_made_from_the_r2scan_host": {"lattice_angstrom": [[10.882, 0.037, -0.084], [0.038, 10.499, -0.013], [-0.081, -0.012, 10.532]], "positions_angstrom": {"Ga1": [6.39, 2.27, 8.42], "Ga2": [7.03, 3.82, 4.78], "Ga3": [2.25, 4.35, 4.91], "Ga4": [0.13, 8.71, 8.74], "Ga5": [3.5, 2.39, 10.21], "Ga6": [4.71, 9.32, 2.86], "Ga7": [4.74, 5.57, 3.38], "Ga8": [6.81, 8.85, 5.44], "Ga9": [7.49, 9.39, 2.06], "Ga10": [9.65, 9.71, 4.56], "Ga11": [5.75, 0.45, 0.28], "Ga12": [3.3, 2.16, 6.96], "Ga13": [8.71, 1.4, 6.09], "Ga14": [9.72, 4.22, 1.78], "Ga15": [6.18, 3.78, 1.15], "Ga16": [8.01, 6.52, 3.33], "Ga17": [10.08, 4.19, 5.67], "Ga18": [5.25, 7.58, 8.38], "Ga19": [0.63, 6.13, 3.08], "Ga20": [3.73, 9.44, 6.24], "Ga21": [4.33, 2.37, 3.46], "Ga22": [3.18, 7.29, 1.44], "Ga23": [5.77, 1.2, 5.47], "Ga24": [3.07, 5.84, 9.56], "Ga25": [6.02, 7.25, 0.77], "Ga26": [4.87, 4.76, 6.8], "Ga27": [2.9, 10.19, 8.76], "Ga28": [0.58, 1.2, -0.06], "Ga29": [8.49, 0.08, 9.2], "Ga30": [8.65, 1.69, 1.49], "Ga31": [2.4, 0.4, 1.94], "Ga32": [0.32, 1.85, 3.88], "Ga33": [8.45, 7.88, 9.49], "Ga34": [7.88, 5.08, 9.71], "Ga35": [0.38, 5.89, -0.16], "Ga36": [10.35, 8.97, 1.28], "Ga37": [7.83, 6.4, 6.58], "Ga38": [0.29, 7.05, 6.09], "Ga39": [1.63, 9.01, 3.83], "Ga40": [1.24, 3.59, 8.26], "Ga41": [2.48, 4.13, 1.76], "O42": [3.3, 8.77, 4.62], "O43": [4.2, 0.75, 2.54], "O44": [6.68, 0.57, 9.2], "O45": [1.09, 10.23, 9.18], "O46": [3.31, 4.25, 0.1], "O47": [1.93, 6.86, 0.17], "O48": [5.47, 10.03, 6.07], "O49": [6.59, 7.87, 9.62], "O50": [7.78, 3.4, 8.97], "O51": [6.71, 4.86, 6.34], "O52": [6.95, 1.89, 6.66], "O53": [4.81, 3.92, 2.36], "O54": [4.06, 1.87, 5.28], "O55": [8.02, 7.46, 4.92], "O56": [10.19, 2.4, 2.28], "O57": [9.59, 5.05, 0.06], "O58": [0.23, 2.86, 9.76], "O59": [0.67, 10.34, 1.18], "O60": [6.36, 7.61, 6.83], "O61": [7.96, 3.42, 1.56], "O62": [9.43, 1.32, -0.16], "O63": [10.18, 0.94, 4.99], "O64": [4.86, 3.08, 7.71], "O65": [0.5, 3.53, 4.64], "O66": [2.97, 9.03, 2.12], "O67": [3.84, 8.72, 7.99], "O68": [7.64, 7.46, 1.82], "O69": [0.21, 8.63, 5.06], "O70": [11.5, 7.93, 2.47], "O71": [10.33, 7.66, 10.18], "O72": [4.34, 5.92, 8.11], "O73": [3.88, 0.43, 10.1], "O74": [8.68, 3.15, 5.12], "O75": [9.2, 9.07, 8.25], "O76": [1.01, 7.71, 7.57], "O77": [4.12, 4.98, 5.07], "O78": [0.69, 4.83, 1.65], "O79": [2.37, 3.75, 6.66], "O80": [9.24, 1.18, 7.84], "O81": [6.21, 2.33, 4.04], "O82": [9.22, -0.9, 2.78], "O83": [6.7, 5.23, 3.6], "O84": [2.81, 5.82, 2.65], "O85": [6.5, 5.37, 0.25], "O86": [10.45, 3.56, 7.34], "O87": [1.27, 6.02, 4.84], "O88": [5.7, 9.27, 1.15], "O89": [4.94, 7.18, 2.47], "O90": [2.6, 3.2, 3.38], "O91": [2.5, 2.25, 8.68], "O92": [1.51, 0.41, 3.61], "O93": [8.66, 9.34, 0.27], "O94": [6.35, 9.35, 3.68], "O95": [9.68, 5.94, 6.08], "O96": [2.8, 0.35, 7.02], "O97": [7.14, 0.73, 1.64], "O98": [4.34, 7.11, -0.1], "O99": [8.36, 6.29, 8.43], "O100": [9.62, 5.59, 3.08], "O101": [5.41, 2.44, 10.53], "O102": [2.17, 1.97, 0.94], "O103": [1.34, 5.28, 8.9], "O104": [8.18, 10.11, 5.59], "Ge105": [9.52, 2.74, 8.77]}}, "gap_in_hse06_ev": 3.75, "gap_in_r2scan_ev": 2.52, "levels": [{"charges": "+1/0", "above_valence_edge_in_hse06_ev": null, "below_conduction_edge_in_hse06_ev": null, "notes_on_hse06": ["Here there is no value, as a carrier is spread over the cell at charge 0."]}, {"charges": "0/−1", "above_valence_edge_in_hse06_ev": null, "below_conduction_edge_in_hse06_ev": null, "notes_on_hse06": ["Here there is no value, as a carrier is spread over the cell at charge 0."]}, {"charges": "+1/−1", "above_valence_edge_in_hse06_ev": 3.75, "below_conduction_edge_in_hse06_ev": 0.0, "above_valence_edge_in_r2scan_ev": 2.8}], "vertical_levels": [{"from_charge": "−1", "to_charge": "0", "above_valence_edge_in_hse06_ev": 1.12, "below_conduction_edge_in_hse06_ev": 2.63}], "states_in_hse06": [{"charge": "+1", "unpaired_electrons": 0, "lowest_of_the_charges_tried_at_fermi_levels": "below 3.75 eV", "formation_energy_in_r2scan_ev": -0.98, "correction_included_in_hse06_ev": 0.19, "bonds_of_the_added_Ge": "O at 1.75, O at 1.77, O at 1.80, O at 1.83, O at 2.01 Å", "unpaired_electrons_tried_in_either_method": [0], "starts": {"HSE06": 1, "r²SCAN": 6}, "largest_force_ev_per_angstrom": 0.019}, {"charge": "0", "unpaired_electrons": 1, "carriers": "some spread over the cell", "bonds_of_the_added_Ge": "O at 1.76, O at 1.77, O at 1.80, O at 1.83, O at 2.01 Å", "atoms_with_most_spin": [{"atom": "Ga1", "spin": 0.02, "from_the_added_atom_angstrom": 3.2, "bonds": "O at 1.88, O at 1.89, O at 1.89, O at 1.94, O at 2.24 Å"}], "unpaired_electrons_tried_in_either_method": [1], "starts": {"HSE06": 2, "r²SCAN": 11}, "largest_force_ev_per_angstrom": 0.02}, {"charge": "−1", "unpaired_electrons": 0, "carriers": "on or beside the defect", "lowest_of_the_charges_tried_at_fermi_levels": "above 3.75 eV", "formation_energy_in_r2scan_ev": 4.62, "correction_included_in_hse06_ev": 0.12, "bonds_of_the_added_Ge": "O at 1.82, O at 1.85, O at 1.86, Ga at 2.67 Å", "unpaired_electrons_tried_in_either_method": [0, 2], "starts": {"HSE06": 1, "r²SCAN": 19}, "largest_force_ev_per_angstrom": 0.035, "relaxed_positions_of_atoms_that_moved_over_0.15_angstrom": {"Ga15": [6.19, 3.81, 0.87], "Ga17": [10.16, 4.22, 5.54], "Ga21": [4.41, 2.39, 3.33], "Ga34": [7.95, 4.96, 9.64], "O50": [6.76, 3.59, 9.47], "O53": [4.92, 4.01, 2.31], "O58": [0.2, 2.79, 9.57], "O64": [4.85, 2.99, 7.52], "O68": [7.66, 7.56, 1.94], "O73": [3.76, 0.3, 10.12], "O80": [9.18, 1.38, 7.94], "O83": [6.77, 5.31, 3.73], "O85": [6.71, 5.55, 0.41], "O86": [10.63, 3.42, 7.13], "O101": [5.11, 2.26, 10.93], "O102": [2.04, 1.92, 0.89], "Ge105": [9.52, 3.08, 8.59]}}]}